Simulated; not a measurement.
{"formula": "EuRu4Sb12", "space_group": "Im-3", "property": "sound speeds, the Debye temperature, and rough estimates of the thermal conductivity", "method": {"name": "Christoffel's equation for sound, starting from the crystal as relaxed in revPBE", "program": "dft", "run_in": "revPBE", "by_quantity": ["Debye temperature, longitudinal speed of sound, transverse speed of sound: revPBE, from the elastic constants"], "in_general": "The elastic constants, from strained cells in the ground state's own method, give the speeds and the Debye temperature. Cahill's model gives the conductivity of a glass, and Slack's formula a rough one for the crystal, with no scattering calculated and the anharmonicity guessed from Poisson's ratio. In our test on 51 measured crystals, with r²SCAN's elastic constants, Slack's was typically off by a factor of 2.6, either way. The ground state's own program gives the stresses. Our own scripts fit the elastic constants to them, and apply the published formulas."}, "structure": {"cell": {"a": 9.444}, "sites": [["Eu", "2a", 0, 0, 0], ["Ru", "8c", 0.25, 0.25, 0.25], ["Sb", "24g", 0, 0.1585, 0.3414]], "relaxed_in": "revPBE", "starting_structure": "a calculated one from the Materials Project"}, "values": {"longitudinal_sound_speed_of_a_polycrystal_in_km/s": 4.28, "shear_sound_speed_of_a_polycrystal_in_km/s": 2.34, "Debye_mean_of_the_sound_speeds_in_km/s": 2.59, "highest_sound_speed_in_any_direction_in_km/s": 4.6, "lowest_sound_speed_in_any_direction_in_km/s": 2.09, "acoustic_impedance_of_a_polycrystal_in_MRayl": 34.0, "Debye_temperature_from_the_elastic_constants_in_K": 264, "least_lattice_thermal_conductivity_at_300_K_by_Cahill's_model_in_W/(m_K)": 0.55, "lattice_thermal_conductivity_at_300_K_by_Slack's_formula_in_W/(m_K)": null}, "notes_on_the_results": {"notes": ["Sound, from the elastic constants by the DFT code's revPBE: in a polycrystal 4.28 km/s lengthwise and 2.34 in shear, from a bulk modulus of 87.7 GPa, a shear modulus of 43.4 GPa and a density of 7.95 g/cm³. Its acoustic impedance is 34.0 MRayl.", "The three waves' speeds in km/s are 4.60, 2.09 and 2.09 along a. Over all directions they range from 2.09 to 4.60.", "Debye temperature: 264 K, from a mean speed of 2.59 km/s, which is over the single crystal's directions and weights the slowest waves most.", "Cahill's model gives 0.55 W/(m K) at 300 K for the conductivity that its lattice would have as a glass, which is roughly the least that it could have.", "In revPBE it is a metal, whose electrons carry and scatter heat, so Slack's estimate is left out."]}, "run_times": {"this_calculation": ["revPBE relaxation in a fixed cell for the elastic constants, 3 runs (17 atoms, 9×9×9 k-mesh, spin-polarised): from 67 s (3 steps) to 7.6 min (5 steps) on 16 vCPUs (AMD EPYC), summing to 16 min."]}}